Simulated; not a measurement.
{"formula": "Pb3Bi2S6", "space_group": "Cmcm", "property": "the elastic constants, and the bulk, shear and Young's moduli", "method": {"name": "small strains, starting from the crystal as relaxed in PBE+D3", "program": "our DFT code", "run_in": "PBE+D3", "as_run": ["Our DFT code strained the relaxed crystal, in PBE+D3."], "in_general": "The cell is strained slightly along each independent direction, its atoms are relaxed, and the elastic constants are read from the stresses, in the ground state's own method and magnetic order. The moduli are Hill's means for a dense polycrystal at 0 K. They say how a perfect crystal gives at first, and nothing of when it yields or breaks. Our DFT code, VASP or ABINIT gives the forces and stresses, and our own scripts fit the constants to them. Outside our DFT code they also relax the atoms, and they correct VASP's stress for its cutoff.", "caveats": ["The real crystal has Pb and Bi mixed almost equally on two sites. This is an ordered model of it, with Bi on the one that it seems to prefer."]}, "notes": ["Our DFT code strained the relaxed crystal, in PBE+D3."], "caution": "Some of these results are doubtful; see the notes after them.", "structure": {"cell": {"a": 4.077, "b": 13.399, "c": 20.61}, "sites": [["Pb", "4c", 0, 0.1772, 0.25], ["Bi", "8f", 0, 0.0842, 0.6339], ["Pb", "8f", 0, 0.357, 0.5456], ["S", "4a", 0, 0, 0], ["S", "4c", 0, 0.8255, 0.25], ["S", "8f", 0, 0.2754, 0.1022], ["S", "8f", 0, 0.4499, 0.6655]], "relaxed_in": "PBE+D3", "starting_structure": "a guess, made by exchanging Pb and Bi on two sites of an entry of the Crystallography Open Database"}, "values": {"bulk_modulus_in_GPa": 54, "shear_modulus_in_GPa": 16, "Young's_modulus_in_GPa": 44}, "notes_on_the_results": {"notes": ["Elastic constants in GPa (atoms relaxed under strains of about 1%, x along a and y in the plane of a and b): C₁₁ = 96.0, C₁₂ = 41.9, C₁₃ = 32.6, C₂₂ = 72.5, C₂₃ = 38.4, C₃₃ = 93.4, C₄₄ = 2.9, C₅₅ = 20.3, C₆₆ = 40.3.", "A polycrystal, by Hill's mean: bulk modulus 54.0 GPa, shear modulus 16.2 GPa, Young's modulus 44.2 GPa, Poisson's ratio 0.36. The crystal is so anisotropic that the mean is only a rough guide, since Reuss's and Voigt's bounds put the shear modulus between 9.8 and 22.6 GPa."]}, "run_times": {"this_calculation": ["Our DFT code, PBE+D3 relaxation in a fixed cell for the elastic constants, 7 runs (22 atoms, 90 k-points): from 27 s to 2.3 min (both of those: 6 steps) on 16 vCPUs, summing to 7.6 min.", "Our DFT code, PBE+D3 single point for the elastic constants (22 atoms, 90 k-points): 26 s on 4 vCPUs (AMD EPYC).", "Together these used 2.0 vCPU-hours."]}}